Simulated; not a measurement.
{"film": "amorphous In–Al oxide (In:Al = 2:1)", "atoms_in_a_cell": {"In": 40, "Al": 20, "O": 90}, "method": "Plane-wave PAW calculations in our DFT code, on periodic amorphous cells of 52 to 72 metal atoms, which a learned potential quenched and r²SCAN relaxed. The other methods are single points there, and the nuclei are at rest. DD-PBE0 has 1/ε∞ of exact exchange, and HISS is a double range-separated hybrid. DD-RSH-CAM has Thomas and Fermi's range here, counting any filled outer d shells, which isn't fitted to ε(q) as the published method's is. In the gaps that share is 0.284 and that range 1.25 Å⁻¹, while for ε∞ DD-PBE0's share is 1.11 over r²SCAN's ε∞ of the cell. The structures are from the one k-point (¼, ¼, ¼), and the levels and masses from a 2×2×2 mesh that includes Γ. Permittivities are by perturbation theory, with the field on a shifted 2×2×2 mesh in r²SCAN, and at that one k-point in DD-PBE0, which lowered a hybrid's ε∞ by 1% in a cell of InGaZnO₄. The middle of the smooth cutoff is at 540 eV, or 510 in the hybrids and 570 in TASK, and the ageing's trials were at 330.", "film's_making": "The film is modelled by 6 cubic and periodic cells of 150 atoms, with no surface and no hydrogen of their own. They're fully oxidised (In at +3, Al at +3), so no cation dopes them, and they have no carriers. A learned potential cooled each from a melt, at 30 K/ps from 1,900 to 700 K, at no pressure. Its cations began mixed at random, and cells so small can't show whether they would separate. r²SCAN relaxed the cells to zero pressure, though a cube keeps a shear stress, mostly of 1 to 2 GPa, and aged them: it put a vacancy (neutral, and +2) or a proton at each O, or a hydride beside each metal atom, relaxed, undid that and relaxed again, and kept forms that were over 0.04 eV lower with no O–O or metal–metal bond. A wider search can still find lower ones. A sputtered or ALD film isn't made so, and its structure may differ.", "definitions": "The gap is from the highest filled level to the lowest empty one. The former is a localised tail state, so it isn't a Tauc gap. An edge's zero is the electrostatic potential within 0.5 Å of the O nuclei, less the free atom's, as a mean. It depends on the PAW datasets, so only changes between films in one method mean anything. Those aren't band offsets, since the zero moves with O's neighbours, as a core level does. The mass is the mean of three at the conduction band's minimum, with no carriers. The ions' part is harmonic and at fixed strain, and one soft mode can raise it greatly, so a film's is its cells' median. A metal atom is bonded to each O within 2.65 Å for In and 2.35 Å for Al. The number of atoms that a state is spread over is the inverse of the sum of their shares' squares. Bragg strength is the mean of the three largest |⟨exp(ik·r)⟩|², and crystal-like atoms are counted by Steinhardt's q₆, each for the more ordered of the cations and the anions. A cell that passed 0.35 or 25% was dropped.", "known_errors": "The following tests are of the same methods in amorphous In–Ga–Zn oxides, and not in this film. In one cell of InGaZnO₄, Γ alone gave gaps within 0.05 eV (1.1%) of this mesh's in r²SCAN, TASK, HSE06, PBE0, DD-RSH-CAM and G₀W₀, and finer meshes raised r²SCAN's ε∞ by 0.4%. G₀W₀'s gap there, at Γ, was 21% wider from HSE06 than from r²SCAN. Before any ageing, eight cells of InGaZnO₄ that were three times as large had mean gaps at Γ 11 ± 4% narrower in r²SCAN and 7 ± 2% in HSE06 than eight of 168 atoms (with standard errors). So the gap isn't converged in size, probably since a larger cell holds a deeper tail state. In r²SCAN those cells were 1.3 ± 0.8% denser, and their mean bonds 0.1 to 0.2% longer. For ten cells drawn at random across the films, r²SCAN in VASP (at 600 eV, with its own PAW datasets) gave gaps at Γ 1.2 to 2.7% narrower than our DFT code's, and pressures of 0.8 to 1.1 GPa, which our DFT code's stiffnesses turn into 0.8 to 1.2% more volume. With harder datasets, at 750 eV and Γ alone, one of them had −0.6 GPa.", "lab_check": "Measured amorphous oxides with Sn, Si or Mg were compared with the nearest of our films, or with a mean of two. Films with W, Al, Hf or any other added cation weren't checked, nor were any masses, edges or permittivities. Four densities, of In–Si and In–Sn oxides, were 7.2% off in r²SCAN (root mean square), and their changes by 60% of the measured ones, which misses our bars of 5 and 50%. In–Si's three were 5 to 9% too high and In–Sn's 4% too low, but they were measured in different ways. With no bar set, ours were 16 and 21% denser than an ALD Sn–Zn oxide and SnO₂ from solution. The peaks of nine In–O, Sn–O and Zn–O bond lengths were 0.8% off (root mean square), within our bar of 2%. Against six measured gaps of oxides with Sn or Mg, HSE06's were 17 to 45% too narrow (31% on average), which misses our bar of 15%, r²SCAN's 63% and TASK's 36%, while DD-RSH-CAM's were on average 18% too wide. HISS's and DD-PBE0's were 12 and 15% off, either way (root mean squares). No method gave the changes from film to film better than guessing none, though the papers' ways of reading a gap differ by about as much as their films do. A measured gap is an extrapolated onset, which leaves out the tail states that set these.", "cell": 4, "structure_in_r²SCAN": {"cube's_side_Å": 12.325, "positions_Å": ["In 3.052 0.929 8.263", "In 4.809 1.822 0.864", "In 0.696 7.016 7.286", "In 6.955 7.141 10.287", "In 4.875 5.309 0.320", "In 5.865 10.052 8.877", "In 4.519 1.105 4.479", "In 9.072 10.820 8.788", "In 10.180 3.118 4.129", "In 2.062 11.457 2.124", "In 7.348 4.528 2.584", "In 5.260 7.074 7.026", "In 1.422 1.481 11.849", "In 1.790 4.657 0.515", "In 10.789 6.928 4.862", "In 9.705 1.125 11.123", "In 0.350 2.320 6.370", "In 3.056 4.289 6.769", "In 6.213 1.055 9.906", "In 12.238 11.682 8.271", "In 6.465 3.878 8.259", "In 11.063 9.859 5.771", "In 3.171 6.869 9.849", "In 0.597 4.135 9.265", "In 11.147 6.225 11.366", "In 2.507 8.312 0.714", "In 7.888 11.105 5.151", "In 7.671 10.795 11.720", "In 3.503 3.222 10.434", "In 3.798 11.326 11.532", "In 8.165 1.114 2.066", "In 2.025 11.597 5.613", "In 10.378 4.582 7.085", "In 5.642 11.425 2.278", "In 9.043 7.712 7.625", "In 11.480 0.038 4.034", "In 1.467 2.445 3.267", "In 9.126 1.670 7.777", "In 4.747 9.780 5.308", "In 3.758 6.990 3.267", "Al 0.737 8.818 10.017", "Al 11.282 10.104 2.041", "Al 1.607 5.376 4.471", "Al 9.096 4.909 9.824", "Al 10.494 8.988 11.622", "Al 7.731 5.480 5.608", "Al 11.890 5.372 2.519", "Al 0.143 11.130 11.743", "Al 6.486 0.208 7.108", "Al 8.040 9.735 2.546", "Al 9.634 3.883 0.878", "Al 2.979 9.801 8.287", "Al 5.746 8.572 0.482", "Al 4.334 3.847 3.506", "Al 6.592 7.705 3.622", "Al 9.377 7.121 1.741", "Al 7.454 3.556 11.550", "Al 11.333 1.152 1.258", "Al 6.886 2.652 5.175", "Al 1.234 8.788 4.079", "O 6.528 9.110 11.094", "O 5.352 7.862 2.282", "O 5.312 4.508 2.217", "O 5.252 3.119 4.782", "O 9.133 4.453 11.544", "O 5.109 7.282 9.182", "O 3.200 0.955 6.114", "O 1.256 4.499 2.600", "O 9.527 10.190 10.847", "O 7.058 1.775 7.918", "O 2.071 6.012 6.156", "O 10.843 6.899 2.725", "O 2.518 3.191 8.474", "O 1.474 6.029 9.018", "O 3.434 5.157 4.141", "O 10.850 10.136 7.882", "O 5.711 3.456 12.004", "O 6.058 6.889 12.188", "O 0.020 4.115 7.324", "O 3.546 2.350 2.971", "O 0.668 1.795 1.442", "O 2.520 9.673 5.036", "O 1.847 3.465 5.236", "O 10.164 1.315 2.729", "O 4.193 9.427 0.258", "O 3.130 6.341 1.197", "O 8.799 5.469 1.524", "O 4.465 11.396 3.992", "O 1.934 8.085 11.102", "O 9.839 7.549 0.069", "O 9.021 3.796 8.436", "O 6.754 9.951 1.212", "O 5.057 2.684 9.273", "O 10.278 2.519 6.245", "O 12.056 9.702 3.585", "O 12.282 11.704 5.980", "O 4.850 5.063 7.381", "O 6.974 5.982 4.113", "O 6.947 9.429 4.080", "O 9.890 11.213 4.713", "O 6.048 1.214 2.397", "O 8.652 0.063 0.279", "O 7.302 3.921 6.288", "O 6.526 0.941 5.438", "O 10.468 2.394 0.272", "O 11.798 9.745 0.307", "O 0.162 8.252 5.603", "O 9.630 9.732 1.840", "O 2.164 11.253 7.756", "O 5.526 0.249 11.725", "O 4.328 9.092 7.340", "O 7.982 3.073 1.053", "O 2.003 9.389 2.364", "O 6.206 10.829 6.439", "O 7.343 6.615 6.883", "O 1.552 0.221 3.764", "O 7.266 11.513 9.745", "O 7.716 11.544 3.024", "O 12.038 2.056 4.404", "O 2.911 0.949 10.421", "O 3.880 12.137 1.331", "O 1.755 11.508 0.004", "O 0.411 10.565 10.104", "O 7.154 4.785 10.074", "O 11.810 11.803 1.977", "O 0.735 1.236 8.087", "O 8.038 2.910 3.848", "O 8.338 12.044 7.105", "O 5.101 0.002 8.289", "O 8.857 6.689 9.523", "O 3.100 2.848 0.233", "O 10.725 4.030 2.340", "O 8.012 7.893 2.500", "O 5.098 7.713 4.939", "O 12.284 5.694 0.676", "O 10.187 0.461 9.162", "O 11.535 8.094 10.442", "O 3.397 5.221 11.117", "O 9.500 8.416 5.663", "O 12.111 5.338 4.399", "O 1.735 7.120 3.684", "O 11.741 0.397 11.788", "O 7.748 9.134 8.430", "O 9.451 5.199 5.245", "O 7.911 2.117 10.624", "O 1.123 3.450 11.104", "O 3.904 10.182 9.749", "O 10.992 4.968 9.781", "O 10.903 6.627 7.213", "O 1.663 8.618 8.505"], "greatest_shear_stress_from_being_held_cubic_GPa": 1.3}, "network_in_r²SCAN": {"percent_of_atoms_by_their_number_of_bonds": {"In": {"4": 10, "5": 40, "6": 48, "7": 2}, "Al": {"4": 45, "5": 50, "6": 5}, "O": {"2": 1, "3": 54, "4": 44}}, "bonds'_quartiles_Å": {"In–O": [2.105, 2.15, 2.222], "Al–O": [1.774, 1.817, 1.874]}, "percent_of_linked_polyhedra_that_share": {"a corner": 76, "an edge": 23, "a face": 1}, "radius_of_a_cell's_widest_void_to_the_nuclei_Å": 2.4, "Bragg_strength": 0.16, "percent_of_crystal-like_atoms": 0, "mean_Bader_charges_e": {"In": 1.94, "Al": 2.58, "O": -1.44}}, "edge_states_in_HSE06": {"highest_filled": {"atoms_that_it_is_spread_over": 12, "percent_on": {"In": 3, "Al": 2, "O": 95}}, "lowest_empty": {"atoms_that_it_is_spread_over": 117, "percent_on": {"In": 41, "Al": 5, "O": 54}}}, "warnings_on_these_values": ["permittivities: soft_polar_mode", "DD-PBE0's ε∞: coarse_field_mesh"], "values": {"gap, in eV": {"r²SCAN": 1.63, "TASK": 2.61, "HSE06": 2.64, "HISS": 3.57, "DD-PBE0": 3.66, "DD-RSH-CAM": 4.35}, "valence edge against a reference at the O atoms, in eV": {"r²SCAN": -10.59, "TASK": -11.2, "HSE06": -11.35, "HISS": -12.4, "DD-PBE0": -12.01, "DD-RSH-CAM": -12.73}, "conduction edge against a reference at the O atoms, in eV": {"r²SCAN": -8.97, "TASK": -8.58, "HSE06": -8.71, "HISS": -8.83, "DD-PBE0": -8.35, "DD-RSH-CAM": -8.39}, "electron's effective mass, in m₀": {"r²SCAN": 0.259, "TASK": 0.316, "HSE06": 0.275}, "optical permittivity ε∞": {"r²SCAN": 3.97, "DD-PBE0": 3.61}, "ions' part of the static permittivity": {"r²SCAN": 13.7}, "density, in g/cm³": {"r²SCAN": 5.83}, "mean In–O bond, in Å": {"r²SCAN": 2.184}, "mean Al–O bond, in Å": {"r²SCAN": 1.829}, "mean number of bonds of In": {"r²SCAN": 5.42}, "mean number of bonds of Al": {"r²SCAN": 4.6}, "mean number of bonds of O": {"r²SCAN": 3.43}}, "ageing_in_r²SCAN": {"trials": 1145, "distinct_lower_forms_found,_summed_over_their_rounds": 10, "lower_forms_taken": 4, "each_cell's_fall_in_energy_eV": [0.87], "like_trials_afterwards_at_random_sites": 24, "falls_of_over_0.04_eV_in_those": []}, "note_on_the_runs": "A run of the ageing, or of its test, holds up to about 50 relaxations, of which only the longest gives the steps and atoms below. A figure in a warning there is one run's.", "run_times": ["anneals by molecular dynamics, and relaxations with a learned potential, and not DFT, 3 runs (150 atoms): 98 to 925 s each on one shared H100.", "r²SCAN relaxation of the atoms and the volume, in our DFT code, 5 runs (150 atoms): 30 to 72 s each on 16 vCPUs (AMD EPYC, Intel Xeon).", "rough r²SCAN relaxations that age the cell, in our DFT code, 383 runs (149 to 151 atoms): 89 to 1,716 s each on 8 vCPUs (AMD EPYC, Intel Xeon).", "r²SCAN relaxations of the ageing's lower forms, in our DFT code, 4 runs (150 atoms): 36 to 132 s each on 16 vCPUs (AMD EPYC).", "permittivities by perturbation theory, in r²SCAN and then DD-PBE0, in our DFT code (150 atoms): 64 s on one H100.", "single points in r²SCAN, TASK, HSE06, HISS, DD-PBE0, DD-RSH-CAM, with the search for lower states, in our DFT code (150 atoms): 131 s on one H100.", "effective masses by perturbation theory, in r²SCAN, TASK and HSE06, in our DFT code (150 atoms): 19 s on one H100.", "r²SCAN relaxations that test the cell's ageing, in our DFT code (150 atoms): 1,272 s on 16 vCPUs (AMD EPYC)."]}